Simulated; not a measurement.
{"formula": "BaBiO3", "space_group": "Fm-3m", "property": "Seebeck coefficient against doping and temperature", "of": {"carriers": "holes"}, "method": {"name": "Boltzmann equation at a constant relaxation time, on r²SCAN's bands with spin–orbit coupling", "program": "The DFT code and BoltzTraP2 26.3.1", "known_error": "In our tests on six undoped semimetals at 300 K, it had the wrong sign in four, and missed the measured coefficients by 9 to 177 μV/K. In later tests with the DFT code on ScAs and WSi₂, whose bands overlap by over 1 eV, it had the right signs, and missed their small coefficients by up to 7 μV/K. In our tests on 18 doped crystals with gaps under 1 eV in r²SCAN, it missed 76 measured coefficients by 24 μV/K in the median, and nine in ten by under 100."}, "notes": ["BoltzTraP2 interpolated the bands from 359 k-points that symmetry leaves distinct, and misses further points near the edges by about 1 meV.", "Each mass is that of one parabolic band with as many holes and the same conductivity or Seebeck coefficient. Those are of the holes alone, and count the undoped crystal's own among them.", "While one sign of carrier conducts, the coefficient depends on how the relaxation time changes with energy, and not on its length. The second set of values has scattering in proportion to the density of states, which in doped crystals missed measurements by more, nearly always falling short, and sometimes had the wrong sign. Among undoped semimetals it had the measured sign in CoSi, NbP, NbAs, TaAs and ScAs, but on r²SCAN's bands not in Fe₂VAl.", "Doping only moves the Fermi level in the static crystal's bands, which is crude at 10²¹ per cm³. Phonon drag and polarons are left out, and whether the crystal can be so doped or so heated isn't calculated."], "caution": "Some of these results are doubtful; see the notes after them.", "structure": {"cell": {"a": 8.742}, "sites": [["Ba", "8c", 0.25, 0.25, 0.25], ["Bi", "4a", 0, 0, 0], ["Bi", "4b", 0.5, 0.5, 0.5], ["O", "24e", 0.2418, 0, 0]], "relaxed_in": "r²SCAN", "starting_structure": "a calculated one from the Materials Project"}, "values": {"net_doping_per_cm3": [1e+18, 1e+19, 1e+20, 1e+21], "seebeck_coefficient_microvolt_per_K": {"300 K": [17, 23, 71, 57], "600 K": [2, 6, 42, 87], "900 K": [-7, -4, 22, 96]}, "seebeck_coefficient_with_scattering_by_density_of_states_microvolt_per_K": {"300 K": [-83, -85, -90, 65], "600 K": [-71, -72, -73, 59], "900 K": [-64, -64, -63, 40]}, "conductivity_over_relaxation_time_1e18_per_ohm_m_s": {"300 K": [13, 13, 14, 55], "600 K": [22, 22, 22, 57], "900 K": [31, 31, 31, 59]}, "undoped_seebeck_coefficient_microvolt_per_K": {"300 K": 16, "600 K": 1, "900 K": -7}, "undoped_seebeck_coefficient_with_scattering_by_density_of_states_microvolt_per_K": {"300 K": -83, "600 K": -71, "900 K": -64}, "undoped_conductivity_over_relaxation_time_1e18_per_ohm_m_s": {"300 K": 13, "600 K": 22, "900 K": 31}, "undoped_carriers_of_each_sign_per_cm3": {"300 K": 6.6e+19, "600 K": 1.2e+20, "900 K": 1.8e+20}, "fermi_level_below_the_valence_band_top_eV": {"300 K": [-0.01, -0.01, 0.01, 0.12], "600 K": [-0.05, -0.05, -0.02, 0.12], "900 K": [-0.08, -0.08, -0.05, 0.12]}, "conductivity_mass_in_electron_masses": {"300 K": [0.51, 0.51, 0.51, 0.51], "600 K": [0.51, 0.51, 0.51, 0.52], "900 K": [0.52, 0.52, 0.52, 0.53]}, "seebeck_mass_in_electron_masses": {"300 K": [3.1, 3.1, 3.1, 2.0], "600 K": [2.4, 2.4, 2.3, 1.8], "900 K": [1.9, 1.9, 1.9, 1.6]}, "highest_power_factor_over_relaxation_time_1e10_W_per_m_K2_s": {"300 K": 26, "600 K": 44, "900 K": 54}, "doping_at_that_power_factor_per_cm3": {"300 K": 5e+20, "600 K": 8e+20, "900 K": 1e+21}, "seebeck_coefficient_at_that_power_factor_microvolt_per_K": {"300 K": 90, "600 K": 95, "900 K": 96}, "with_a_coefficient_of_at_least_100_microvolt_per_K": {"highest_power_factor_over_relaxation_time_1e10_W_per_m_K2_s": {"600 K": 42}, "doping_at_that_power_factor_per_cm3": {"600 K": 7e+20}, "seebeck_coefficient_at_that_power_factor_microvolt_per_K": {"600 K": 101}}, "overlap_of_these_bands_eV": 0.09}, "ground_state": {"method": "r²SCAN", "program": "dft", "energy_above_hull_meV_per_atom": 21, "magnetic_order": "none"}, "notes_on_the_results": {"notes": ["The undoped crystal's own electrons and holes change the coefficient by 10 μV/K or more up to 10²⁰ per cm³ at 300 K, up to 10²¹ at 600 K and up to 10²¹ at 900 K, and the second set's often at heavier doping and lower temperature too. Those values, of which some even have their sign reversed, hang on the overlap, and on giving electrons and holes the same relaxation time. r²SCAN can close a real gap. HSE06 gives these bands a gap of 0.26 eV.", "The bands have an overlap of 0.09 eV, against a gap or overlap of under 0.05 eV without spin–orbit coupling. A narrow gap or an overlap can change much with the method, and these results with it.", "Within 0.3 eV of their top, the valence bands have maxima at W (6 valleys). Valleys with a barrier of under 15 meV between them count as one.", "If the real crystal has a gap, even HSE06 may leave it too narrow or closed, since the structure was relaxed without one, which can move the bonds that set it.", "The undoped values hang on the overlap, and the coefficient above all on the assumption that electrons and holes have the same relaxation time. At 300 and 600 K the two sets disagree even in its sign, so the bands alone don't settle it.", "The highest power factor is sought among the dopings of 10¹⁷ to 10²¹ per cm³ that give the coefficient the carriers' own sign, and leave the Fermi level within 0.5 eV of the overlap. At 900 K it is still rising at one of those limits. At 300, 600 and 900 K its coefficient is under 100 μV/K in size, so the carriers' own conduction of heat would leave a poor thermoelectric.", "The remaining notes are on the crystal's structure and ground state.", "The crystal lies 21 meV per atom above another structure of this formula, a measured one (COD 2100570) in space group C2/m.", "The ground state's bands, in r²SCAN, touch or overlap only slightly, and that functional can close a real gap."]}, "run_times": {"this_property": ["r²SCAN+SOC single point with band energies, 4 runs (10 atoms, 7×7×7 k-mesh): from 10 s (bands at 16 k-points) to 31 s (bands at 141 k-points) on 16 vCPUs (AMD EPYC), summing to 82 s.", "BoltzTraP2, band interpolation and Boltzmann transport (10 atoms, 2 bands, 359 irreducible k-points): 9 s on 4 vCPUs (Intel Xeon).", "BoltzTraP2, band interpolation and search for valleys (10 atoms, 2 bands, 359 irreducible k-points): 8 s on 4 vCPUs (Intel Xeon).", "Together these used 23 vCPU-minutes."]}}